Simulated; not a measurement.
{"formula": "CaFe4Ge6", "space_group": "I-42m", "property": "Bader charges", "method": {"name": "r²SCAN, with Bader's analysis of the density", "program": "our DFT code", "known_error": "In our tests on over 100 crystals, our DFT code's and VASP's mean charges of an element differed by 0.01 e in the median, and by about 0.3 e at most, in perchlorates, where our DFT code's match a calculation with all the electrons."}, "notes": ["Sites are numbered by element in the order of the structure's list, and are given only where an element's atoms differ by 0.05 e or more.", "A range is over the atoms of one site, which the magnetic order or its distortion makes unlike.", "A Bader charge is not an oxidation state: in a salt it's usually smaller, and in an alloy it also counts how the atoms share the space.", "Our own script averages the atoms' charges, and gives any maximum of the density on a bond between two like atoms of a non-metal or metalloid to those atoms.", "Electrons between the atoms, as in an electride, count as an atom's unless the density has a maximum there.", "The remaining notes are on the crystal's structure and ground state.", "r²SCAN puts the magnetic metals Cr, Fe and Co too low in energy beside many of their compounds, so one that has been made can seem unstable, most of all where that element is among its competing phases.", "r²SCAN can give a metal moments that are too large, or that the real one lacks, and can choose the wrong order."], "caution": "The crystal's structure or ground state is in some doubt; see the notes after the results.", "structure": {"cell": {"a": 6.289, "c": 8.77}, "sites": [["Ca", "2a", 0, 0, 0], ["Fe", "8i", 0.1581, 0.1581, 0.4156], ["Ge", "4c", 0, 0.5, 0], ["Ge", "8i", 0.1866, 0.1866, 0.703]], "relaxed_in": "r²SCAN", "starting_structure": "a calculated one from the Open Quantum Materials Database"}, "values": {"mean_charges_e": {"Ca": 1.37, "Fe": -0.05, "Ge": -0.19}, "charges_of_unlike_sites_e": {"Fe": {"from": -0.08, "to": -0.02}, "Ge1": -0.23, "Ge2": -0.18}, "mean_basin_volumes_Å3": {"Ca": 12.8, "Fe": 12.2, "Ge": 18.6}}, "ground_state": {"method": "r²SCAN", "program": "our DFT code", "energy_above_hull_meV_per_atom": 132, "magnetic_order": "antiferromagnetic"}, "notes_on_the_results": {"notes": ["The remaining notes are on the crystal's structure and ground state.", "In its magnetic order, a distortion shifts atoms by up to 0.05 Å, which is averaged out in the structure that is given."]}, "run_times": {"this_property": ["Our DFT code, r²SCAN single point with Bader charges (22 atoms, 256 k-points, spin-polarised): 2.5 min on 16 vCPUs (AMD EPYC)."]}}